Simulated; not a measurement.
{"formula": "SrFe2As2", "space_group": "I4/mmm", "property": "relaxed structure and ground state", "method": {"name": "PBE", "program": "dft", "in_general": "The crystal is relaxed with density functional theory in a plane-wave PAW code, using PBE, a GGA functional, with spin. DFT starts from a learned potential's guess (PET-MAD or PET-OMat) where that lies near the starting structure, and from the starting structure too where the guess goes far. A few collinear magnetic orders are tried wherever a moment survives, and the relaxation keeps the starting symmetry unless such an order lowers it. All this is at 0 K, for perfectly ordered crystals, without zero-point energy, spin–orbit coupling, a Hubbard U or long-range dispersion forces."}, "structure": {"cell": {"a": 3.944, "c": 12.179}, "sites": [["Sr", "2a", 0, 0, 0], ["Fe", "4d", 0, 0.5, 0.25], ["As", "4e", 0, 0, 0.3582]], "relaxed_in": "PBE", "starting_structure": "a measured one from the Crystallography Open Database", "before_relaxation": {"space_group": "I4/mmm", "cell": {"a": 3.924, "c": 12.364}, "sites": [["Sr", "2a", 0, 0, 0], ["Fe", "4d", 0, 0.5, 0.25], ["As", "4e", 0, 0, 0.36]]}}, "values": {"volume_Å3_per_atom": 18.95, "density_g_per_cm3": 6.12, "formation_energy_eV_per_atom": -0.559, "band_gap_eV": 0.0, "magnetic_order": "antiferromagnetic", "net_spin_moment_μB_per_formula_unit": 0.0, "largest_atomic_spin_moment_μB": 1.86}, "measured": ["Measured at 297 K: a = 3.924 Å and c = 12.364 Å (Journal of Physics: Condensed Matter 20, 452201_1, 2008; COD 9016374). The relaxed volume is 0.5% smaller. In the measured cell, the relaxed fractional coordinates put every atom within 0.03 Å of its measured place."], "notes_on_the_results": {"notes": ["Relaxed SrFe₂As₂: space group I4/mmm, 5 atoms in the primitive cell, 18.95 Å³ per atom, 6.12 g/cm³", "Neighbours: Sr has 8 As at 3.28 Å [SrAs₈ cube]. Fe has 4 As at 2.37 Å and 4 Fe at 2.79 Å [FeAs₄ tetrahedron]. As has 4 Fe at 2.37 Å and 4 Sr at 3.28 Å. The shortest Sr–Fe distance is 3.63 Å and Sr–Sr 3.94 Å.", "Formation energy: −0.559 eV per atom, from fcc Sr (space group Fm-3m), ferromagnetic bcc Fe (space group Im-3m) and grey As (space group R-3m).", "Magnetism: antiferromagnetic, with no net moment. Spins are opposed in half of the Fe–Fe pairs at 2.79 Å and in all at 3.94 Å. The moments within atomic spheres, whose radii are about 0.4 of each atom's shortest bond and so grow with it, are Fe ±1.86 μB.", "This is the lowest state found from 23 collinear starts. On one structure close to the final one, rougher runs with fewer k-points give the states these energies in meV per Fe, by the share of Fe–Fe pairs that are opposed: this order (half at 2.79 Å and all at 6.09 Å), −125; half at 2.79 Å and none at 6.09 Å, −112; all at 2.79 Å and all at 6.09 Å, −49; all at 2.79 Å and none at 6.09 Å, −34; parallel (0.3 μB on Fe), 0. With each relaxed and with the full k-points, this state lies 63 meV per Fe below the state without moments. The list leaves out further states, from −1.1 up.", "This order strains the crystal by up to 1.1%, which is averaged out in the structure above.", "Band gap (PBE): none, as the valence and conduction bands overlap, by at least 0.20 eV. The density of states at the Fermi level, averaged over about 0.1 eV, is 0.18 per eV per atom."]}, "run_times": {"this_calculation": ["PBE single point, 28 runs: from 3 s (5 atoms, 392 k-points, light settings) to 18 s (10 atoms, 480 k-points, spin-polarised) on 4 vCPUs (AMD EPYC), summing to 3.2 min.", "PBE single point, 5 runs (spin-polarised): from 6 s (10 atoms, 288 k-points, light settings) to 21 s (20 atoms, 400 k-points) on 16 vCPUs, summing to 60 s.", "PBE relaxation, 5 runs (5 atoms, 400 k-points): from 8 s (5 steps) to 11 s (spin-polarised, 7 steps) on 4 vCPUs (AMD EPYC), summing to 50 s.", "PBE relaxation, 3 runs (spin-polarised): from 8 s (10 atoms, 200 k-points, 6 steps) to 19 s (20 atoms, 100 k-points, 7 steps) on 16 vCPUs (AMD EPYC), summing to 36 s.", "PBE single point with band energies, 4 runs (10 atoms, 800 k-points, spin-polarised): from 10 s (bands at 35 k-points) to 44 s (bands at 696 k-points) on 16 vCPUs (AMD EPYC), summing to 84 s.", "Together these used 64 vCPU-minutes."]}}